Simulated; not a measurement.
{"formula": "SrSiO3", "space_group": "C2/c", "property": "relaxed structure and ground state", "method": {"name": "LAK", "program": "VASP 6.6.1", "in_general": "The crystal is relaxed with density functional theory in VASP, a plane-wave PAW code, using LAK, a meta-GGA functional, with spin. DFT starts from a learned potential's guess (PET-MAD or PET-OMat) where that lies near the starting structure, and from the starting structure too where the guess goes far. A few collinear magnetic orders are tried wherever a moment survives, and the relaxation keeps the starting symmetry unless such an order lowers it. All this is at 0 K, for perfectly ordered crystals, without zero-point energy, spin–orbit coupling, a Hubbard U or long-range dispersion forces. VASP gives the energies, forces and stresses, and our own optimiser moves the atoms and the cell, with the stress corrected for the finite cutoff."}, "structure": {"cell": {"a": 12.378, "b": 7.173, "c": 10.943, "beta": 111.55}, "sites": [["Sr", "4c", 0.25, 0.25, 0], ["Sr", "8f", 0.0869, 0.2405, 0.4991], ["Si", "4e", 0, 0.8313, 0.25], ["Si", "8f", 0.1237, 0.4584, 0.2463], ["O", "4e", 0, 0.3696, 0.25], ["O", "8f", 0.047, 0.0662, 0.8885], ["O", "8f", 0.1062, 0.3107, 0.748], ["O", "8f", 0.1269, 0.4085, 0.1058], ["O", "8f", 0.2216, 0.4068, 0.3839]], "relaxed_in": "LAK", "starting_structure": "a measured one from the Crystallography Open Database", "before_relaxation": {"space_group": "C2/c", "cell": {"a": 12.333, "b": 7.146, "c": 10.885, "beta": 111.57}, "sites": [["Sr", "4c", 0.25, 0.25, 0], ["Sr", "8f", 0.0873, 0.2396, 0.4992], ["Si", "4e", 0, 0.8319, 0.25], ["Si", "8f", 0.1241, 0.4574, 0.246], ["O", "4e", 0, 0.369, 0.25], ["O", "8f", 0.0468, 0.0658, 0.8888], ["O", "8f", 0.1072, 0.3097, 0.7495], ["O", "8f", 0.1272, 0.4067, 0.1045], ["O", "8f", 0.222, 0.4059, 0.3832]]}}, "values": {"volume_Å3_per_atom": 15.06, "density_g_per_cm3": 3.61, "formation_energy_eV_per_atom": -3.264, "band_gap_eV": 5.14, "least_direct_gap_eV": 5.2, "magnetic_order": "none"}, "measured": ["Measured at 293 K: a = 12.333 Å, b = 7.146 Å, c = 10.885 Å and β = 111.57° (Nishi, Acta Crystallographica C, 1997; COD 2006166). The relaxed volume is 1.3% larger. In the measured cell, the relaxed fractional coordinates put every atom within 0.02 Å of its measured place."], "notes_on_the_results": {"notes": ["Relaxed SrSiO₃: space group C2/c, 30 atoms in the primitive cell, 15.06 Å³ per atom, 3.61 g/cm³", "Neighbours: Sr1 and Sr2 have 8 O at 2.47 to 2.75 Å. Si1 and Si2 have 4 O at 1.59 to 1.67 Å [SiO₄ tetrahedron, angles 105 to 125°]. O1 and O3 have 2 Si at 1.67 Å (135° apart) and 2 Sr at 2.69 to 2.71 Å. O2, O4 and O5 have 1 Si at 1.59 Å and 3 Sr at 2.47 to 2.75 Å. The shortest Si–Si distance is 3.09 Å and Sr–Si 3.34 Å.", "Formation energy: −3.264 eV per atom, from fcc Sr (space group Fm-3m), Si (space group Fd-3m) and O₂ molecules.", "Magnetism: no moments survive from a start with parallel spins.", "Band gap (LAK): 5.14 eV, indirect, from a point near k = (0.09, 0, 0.31) to Γ. At their nearest, the two edges' k-points lie 0.21 Å⁻¹ apart. The least direct gap is 5.20 eV, at Γ. Here k is in the reciprocal axes of the conventional cell."]}, "run_times": {"this_calculation": ["VASP, LAK single point (30 atoms, 15 k-points, spin-polarised, light settings): 14 min on 4 vCPUs (AMD EPYC).", "VASP, LAK single point (30 atoms, 48 k-points): 6.2 min on 16 vCPUs (AMD EPYC).", "The learned potential PET-OMat, finite-difference Hessian to precondition DFT's relaxation (30 atoms): 14 s on 4 vCPUs (AMD EPYC).", "VASP, LAK relaxation (30 atoms, 15 k-points, 3 steps): 5.4 min on 16 vCPUs (Intel Xeon).", "VASP, LAK single point with band energies (30 atoms, 24 k-points, bands at 79 k-points): 21 min on 16 vCPUs (AMD EPYC).", "Together these used 9.6 vCPU-hours."]}}